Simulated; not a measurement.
{"formula": "Sc2NiPdGa4", "space_group": "Amm2", "property": "plasma frequency and Fermi velocity", "method": {"name": "r²SCAN", "program": "The DFT code and BoltzTraP2 26.3.1", "known_error": "In our tests on 28 metals, its plasma frequencies missed the measured ones by 13% in the median and were mostly too high, most of all in the magnets Fe and FeSn, at 1.7 and 2.6 times the measured."}, "notes": ["BoltzTraP2 interpolated the bands from 684 irreducible k-points. The sums over the Fermi surface are at 300 K, without spin–orbit coupling. The plasma frequency is Drude's, unscreened. All electrons are taken to have one mean free path λ, which isn't calculated. Correlations that make electrons heavier are left out."], "structure": {"cell": {"a": 6.448, "b": 4.134, "c": 9.65}, "sites": [["Sc", "2a", 0, 0, 0], ["Sc", "2b", 0.5, 0, 0.1591], ["Ni", "2a", 0, 0, 0.282], ["Pd", "2b", 0.5, 0, 0.8739], ["Ga", "4c", 0.193, 0, 0.71], ["Ga", "4c", 0.291, 0, 0.4446]], "relaxed_in": "r²SCAN", "starting_structure": "a calculated one from the Open Quantum Materials Database"}, "values": {"plasma_frequency_eV": 4.09, "rms_fermi_velocity_1e5_m_per_s": 5.16, "resistivity_times_mean_free_path_1e-16_ohm_m2": 15.9, "lowest_plasma_frequency_eV": 3.41, "highest_plasma_frequency_eV": 4.8, "resistivity_times_mean_free_path_along_best_axis_1e-16_ohm_m2": 11.6, "resistivity_times_mean_free_path_along_worst_axis_1e-16_ohm_m2": 21.3}, "ground_state": {"method": "r²SCAN", "program": "dft", "energy_above_hull_meV_per_atom": 11, "magnetic_order": "none"}, "notes_on_the_results": {"notes": ["The plasma frequency is 4.80 eV along b, 3.95 along c and 3.41 along a, with a root mean square of 4.09. On their own k-mesh, these sums have 0.39 states per eV and atom at the Fermi level.", "The resistivity times λ is 11.6 × 10⁻¹⁶ Ω m² along b, 18.1 along c and 21.3 along a, with a harmonic mean of 15.9."]}, "run_times": {"this_property": ["r²SCAN single point with band energies (8 atoms, 320 k-points, bands at 108 k-points): 34 s on 4 vCPUs (AMD EPYC).", "r²SCAN single point with band energies, 4 runs (8 atoms, 320 k-points): from 10 s (bands at 285 k-points) to 22 s (bands at 684 k-points) on 16 vCPUs (AMD EPYC), summing to 69 s.", "BoltzTraP2, band interpolation and Boltzmann transport, 3 runs (8 atoms, 6 bands): from 5 s (108 irreducible k-points) to 8 s (684 irreducible k-points) on 4 vCPUs (Intel Xeon), summing to 19 s.", "Together these used 22 vCPU-minutes."]}}